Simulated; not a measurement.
{"formula": "Ti3SnO7", "space_group": "P2_1/m", "property": "vacancy", "of": {"defect": "O vacancy", "site": ["O", "2e", 0.3422, 0.25, 0.4505], "charge": 0}, "method": {"name": "r²SCAN supercell, relaxed in a fixed cell", "program": "dft", "known_error": "In 25 pure metals the vacancy's energy was 0.3 eV from the measured one on average and up to 1.1 eV off, and O's in twelve oxides 0.8 eV and up to 1.9; no alloy or metallic compound was checked, and of magnetic compounds only two oxides, whose O vacancies were 0.3 and 0.9 eV too high."}, "notes": ["It is in a supercell of 88 atoms that repeats every 10.0 Å.", "In the compound the chemical potential of O is at most its element's, and wherever it is lower, the vacancy costs less by as much.", "Only the neutral defect was calculated, though in a crystal with a gap a charged one may cost less.", "An element's sites are numbered in the order in which the structure lists them.", "The values leave out spin–orbit coupling.", "The remaining notes are on the crystal's structure and ground state.", "The gap in r²SCAN is typically 20 to 30% too narrow, by our tests."], "caution": "Some of these results are doubtful; see the notes after them.", "structure": {"cell": {"a": 6.561, "b": 3.779, "c": 10.748, "beta": 97.94}, "sites": [["Ti", "2e", 0.0485, 0.25, 0.3951], ["Ti", "2e", 0.1942, 0.25, 0.0649], ["Ti", "2e", 0.7497, 0.25, 0.156], ["Sn", "2e", 0.5007, 0.25, 0.6385], ["O", "2e", 0.0688, 0.25, 0.2169], ["O", "2e", 0.2397, 0.25, 0.8818], ["O", "2e", 0.3422, 0.25, 0.4505], ["O", "2e", 0.458, 0.25, 0.1235], ["O", "2e", 0.7484, 0.25, 0.3271], ["O", "2e", 0.8567, 0.25, 0.9806], ["O", "2e", 0.9684, 0.25, 0.5727]], "relaxed_in": "r²SCAN", "starting_structure": "a guess, made by putting other elements into another crystal's structure, and relaxing or resizing it with learned potentials"}, "values": {"formation_energy_with_its_atom_put_in_its_element_eV": 4.54, "the_same_with_no_atom_moved_eV": 4.87, "element_as": "O₂ molecules", "change_of_net_moment_muB": 0.0}, "ground_state": {"method": "r²SCAN", "program": "dft", "energy_above_hull_meV_per_atom": 36, "magnetic_order": "none"}, "notes_on_the_results": {"notes": ["Another defect let the crystal relax to a form that is 3 meV per atom lower, so the crystal is unstable at 0 K.", "Of the sites that DFT relaxed, the cheapest is O3.", "Relaxing moves the nearest atoms: 1 Ti by 0.22 Å outwards; 1 Sn by 0.09 Å inwards. The distances that shorten by 0.4 Å or more, to under 3.6 Å, are 1 Sn–Sn from 3.78 to 3.33 Å and 1 O–O from 3.78 to 3.38 Å.", "The crystal's gap in r²SCAN is 1.67 eV, and the vacancy leaves 2.0 electrons in it, about 1.1 eV above the valence band.", "The vacancy is set against the supercell relaxed without it, which lies 0.07 eV under the undistorted crystal. A learned potential (PET-OMat) gave DFT its first guesses, and found no other low minimum by pushing the atoms around this vacancy. Also relaxed: O5, 0.41 eV higher (its largest move is O's 0.33 Å and its highest filled level lies about 1.7 eV above the valence band); O2, 0.76 eV higher (its largest move is O's 0.31 Å and its highest filled level lies about 1.2 eV above the valence band); O7 from the undistorted crystal, 0.82 eV higher (its largest move is O's 0.33 Å and its highest filled level lies about 1.2 eV above the valence band); O4 from its first guess, 0.89 eV higher; O7 from its first guess, 0.98 eV higher; O1 from its first guess, 0.99 eV higher; O1 from the undistorted crystal, 1.14 eV higher; O4 from the undistorted crystal, 1.35 eV higher. A further site was relaxed only with that potential, which puts O6 higher, though it can misrank them."]}, "run_times": {"this_property": ["The learned potential PET-OMat, relaxations of a supercell with a vacancy (87 atoms, 7 defect positions): 2.0 min on 16 vCPUs (AMD EPYC).", "r²SCAN relaxation in a fixed cell, 16 runs (9 k-points): from 39 s (87 atoms, 7 steps) to 2.0 min (87 atoms, 12 steps) on 16 vCPUs (AMD EPYC), summing to 20 min.", "r²SCAN single point, 33 runs: from 19 s (87 atoms, 9 k-points) to 76 s (87 atoms, 9 k-points, spin-polarised) on 16 vCPUs (AMD EPYC), summing to 28 min.", "r²SCAN single point, 2 runs (22 atoms): 11 s (36 k-points) and 18 s (72 k-points) on 4 vCPUs (AMD EPYC).", "Together these used 13 vCPU-hours.", "Its runs, timed or not, include those on the perfect crystal, but not any shared ones behind its element's energy."]}}